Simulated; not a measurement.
{"formula": "Ba4LaPu3O12", "space_group": "Im-3m", "property": "relaxed structure and formation energy", "method": {"name": "r²SCAN", "program": "dft", "known_error": "On compounds of Pa to Cm in our tests, with or without rVV10, it missed over 50 measured formation enthalpies by 0.07 to 0.08 eV per atom and 147 volumes by 2.2% on average."}, "notes": ["A learned potential took the relaxation's first steps, and DFT finished it. No distortion of lower symmetry was looked for, except any that an order of spins or orbitals brings, so the crystal may be unstable against one.", "The values with spin–orbit coupling rest on a further run, with no atom moved and the spins started along c. All the others leave it out. With Pa to Cm we haven't tested the coupling's effect on the formation energy against measurement, and it can differ much between functionals and between programs.", "The hull is built from a list of measured and predicted phases of these elements, in the same method. Most of those were relaxed by a learned potential and then loosely by DFT, which in a few left the potential's cell as it was.", "In our tests the cohesive energies of Th to Cm missed by up to 1 eV per atom.", "The density takes Pu's mass number as 244.", "The states at the Fermi level are averaged over about 0.1 eV.", "A label such as O1 counts that element's sites, in the structure's order.", "The formation energy is relative to bcc Ba, double hcp La, distorted δ-Pu (not its usual form, antiferromagnetic in r²SCAN, unlike the real metal) and O₂ molecules.", "Our list of phases has no other structure of this formula, so none was compared.", "A partly filled 5f shell has several states in r²SCAN, and a calculation can end in one that is up to 0.1 eV per atom above the lowest, with another gap and another ranking of the magnetic orders.", "The moments on plutonium are the spins alone, without the orbital moment, which opposes the spin and is usually as large or larger. The real moments on plutonium, and their order, may be quite different, or they may vanish.", "Plutonium has no stable isotope, so this crystal is radioactive.", "r²SCAN can give a metal moments that are too large, or that the real one lacks, and can choose the wrong order."], "values": {"formation_energy_eV_per_atom": -3.258, "energy_above_hull_meV_per_atom": 62, "cohesive_energy_eV_per_atom": 6.05, "band_gap_eV": 0.0, "states_at_fermi_level_per_eV_per_atom": 0.76, "unenhanced_sommerfeld_coefficient_mJ_per_K2_per_mol_of_atoms": 1.8, "density_g_per_cm3": 7.71, "volume_Å3_per_atom": 17.35, "magnetic_order": "antiferromagnetic", "kind_of_order_is_decided_in_this_method": true, "net_moment_μB_per_formula_unit": 0.0, "formation_energy_with_spin_orbit_eV_per_atom": -3.293, "band_gap_with_spin_orbit_eV": 0.0, "states_at_fermi_level_with_spin_orbit_per_eV_per_atom": 0.76, "dimensions_of_bonding": 3, "is_polar": false, "nearest_neighbours_Å": {"Pu–O": 2.1, "La–O": 2.33, "Ba–O": 3.13}, "neighbours": {"Ba": "12 O at 3.13 Å [BaO₁₂ cuboctahedron]", "La": "6 O at 2.33 Å [LaO₆ octahedron]", "Pu": "6 O (2 at 2.10 and 4 at 2.21 Å) [PuO₆ octahedron]", "O1": "2 Pu at 2.21 Å (180° apart) and 4 Ba at 3.13 Å", "O2": "1 Pu at 2.10 Å, 1 La at 2.33 Å and 4 Ba at 3.13 Å"}, "shortest_distances_of_other_pairs_Å": {"Ba–La": 3.83, "Ba–Pu": 3.83}, "lowest_mixture_of_other_formulas": [{"formula": "BaPuO3", "space_group": "Pnma", "share_of_atoms": 0.5, "formation_energy_eV_per_atom": -3.34, "structure_is_from": "the Materials Project"}, {"formula": "Ba2LaPuO6", "space_group": "P2_1/c", "share_of_atoms": 0.5, "formation_energy_eV_per_atom": -3.301, "structure_is_from": "Alexandria"}], "energy_above_that_mixture_meV_per_atom": 62}, "structure": {"cell": {"a": 8.854}, "sites": [["Ba", "8c", 0.25, 0.25, 0.25], ["La", "2a", 0, 0, 0], ["Pu", "6b", 0, 0.5, 0.5], ["O", "12d", 0.25, 0, 0.5], ["O", "12e", 0.263, 0, 0]], "relaxed_in": "r²SCAN", "before_relaxation": {"source": "a calculated one from the Alexandria database", "space_group": "Im-3m", "cell": {"a": 8.904}, "sites": [["Ba", "8c", 0.25, 0.25, 0.25], ["La", "2a", 0, 0, 0], ["Pu", "6b", 0, 0.5, 0.5], ["O", "12d", 0.25, 0, 0.5], ["O", "12e", 0.2627, 0, 0]]}}, "notes_on_the_results": {"notes": ["Through its 12 O, Ba shares faces with 6 Ba, 2 La and 6 Pu, and corners with 12 Ba. Through its 6 O, La shares faces with 8 Ba, and corners with 6 Pu. Through its 6 O, Pu shares faces with 8 Ba, and corners with 2 La and 4 Pu (Pu–O–Pu 180°).", "Any gap is under 0.05 eV. Its Fermi level lies less than 0.1 eV above a gap of about 0.6 eV, with 4 electrons between them for every 40 atoms, and less than 0.1 eV below a gap of about 1.1 eV, with 2 holes between them for every 40 atoms. r²SCAN puts the filled 5f levels of plutonium too high and the empty ones too low, which can close a gap. Such salts are usually insulators, so the real crystal may well have a gap."]}, "run_times": {"relaxation_and_ground_state": ["The learned potential PET-OMat, first guess at the structure, which DFT may not use (20 atoms): 7 s on 4 vCPUs (AMD EPYC).", "r²SCAN single point, 8 runs (20 atoms, spin-polarised): from 32 s (3×3×3 k-mesh) to 2.3 min (4×4×4 k-mesh, light settings) on 4 vCPUs (Intel Xeon), summing to 9.5 min.", "r²SCAN single point, 15 runs (spin-polarised): from 8 s (40 atoms, 32 k-points, light settings) to 70 s (20 atoms, 256 k-points) on 16 vCPUs, summing to 7.7 min.", "r²SCAN relaxation, 3 runs (20 atoms, spin-polarised): from 1.9 min (5×5×5 k-mesh, 5 steps) to 3.4 min (5×5×5 k-mesh, 10 steps) on 16 vCPUs (Intel Xeon), summing to 7.2 min.", "r²SCAN single point with band energies (40 atoms, 128 k-points, bands at 36 k-points, spin-polarised): 2.9 min on 16 vCPUs (Intel Xeon).", "r²SCAN single point with density of states (40 atoms, 32 k-points, 256-point k-mesh for the density of states, spin-polarised): 18 s on 16 vCPUs (AMD EPYC).", "r²SCAN+SOC single point with density of states (40 atoms, 32 k-points, 256-point k-mesh for the density of states): 15 min on 16 vCPUs (AMD EPYC).", "Together these used 9.6 vCPU-hours."]}}